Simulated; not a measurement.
{"formula": "SiC", "space_group": "F-43m", "property": "a dopant's or impurity's charge states, levels and formation energy", "of": {"defect": "interstitial P"}, "series": ["Guests between the atoms in SiC (F-43m)", "P between the atoms in different crystals"], "results": {"r²SCAN": {"method": {"name": "r²SCAN supercell at one k-point, searched from several starting structures in PBEsol, with more supplied afterwards, corrected for its size, and set against HSE06's band edges, with the energies of the states that are stable or nearly so from a larger supercell of 144 atoms", "program": "VASP 6.6.1 for the supercells and the alignment of the band edges, and our DFT code for the host's permittivities, gap in HSE06 and competing phases, with our own scripts for the search, the relaxations and the size correction", "known_error": "As it's run here, against 10 measured levels of interstitials (all in Si or Ge), this method was 0.08 eV off on average, or 7% of the gap (18% at worst), where guessing mid-gap is 27% off. Any that it didn't find in the gap (2) count as at its edge. That passed our mark. The tests of the method as it's run here weren't blind: the calculation, and our rules for which values count, were refined after results on those cases had been seen, though nothing was fitted to them. Formation energies were checked only for 8 interstitial 3d metals in Si, and were 0.43 eV (16%) from measured ones on average, and mostly too low.", "formation_energies": "They are VASP's, all raised by 0.02 eV, which is our DFT code's difference from it on single points at a charge of +2, each with its own elements. That is because VASP's PAW files here are lighter. At a charge of +5 the shifted energy still lies about 0.13 eV above our DFT code's."}, "values": {"host_band_gap_in_HSE06_eV": 2.23, "stable_charges": null, "transition_levels": [{"charges": "+5/+3", "above_valence_band_eV": null, "below_conduction_band_eV": null}, {"charges": "+3/+2", "above_valence_band_eV": null, "below_conduction_band_eV": null}, {"charges": "+2/+1", "above_valence_band_eV": 1.26, "below_conduction_band_eV": 0.96}, {"charges": "+1/0", "above_valence_band_eV": null, "below_conduction_band_eV": null}], "formation_energy_with_fermi_level_at_valence_band_top_eV": {"+5": 3.57, "+4": 4.45, "+3": null, "+2": 5.02, "+1": 6.28, "0": null}, "formation_energy_with_fermi_level_in_mid_gap_eV": null, "growth_for_these_energies": {"favours_the_defect": "most", "chemical_potentials_from_elements_at_0_K_eV": {"P": 0.0}, "in_equilibrium_with": ["elemental P"]}, "unpaired_electrons": {"+5": 0, "+3": 0, "+2": 1, "+1": 2}, "capture_of_a_carrier": {"charge_before": 1, "captures": "hole", "zero_phonon_line_eV": 1.26, "relaxation_energy_eV": 0.37, "mean_phonon_energy_meV": 123, "huang_rhys_factor": 3.0, "classical_barrier_to_nonradiative_capture_eV": 0.55, "emission_peak_if_radiative_eV": 0.9, "emission_width_at_300_K_eV": 0.5}}, "bader_charges": {"method": "Bader's partition of r²SCAN's density in our DFT code, on VASP's structures and spins, in units of e. They are usually much smaller than formal charges.", "by_the_cell's_charge": {"+5": {"guest": 2.46, "nearest_neighbours": [{"element": "C", "count": 4, "mean_charge": -2.64, "in_the_perfect_crystal": -2.89}]}, "+2": {"guest": -2.13, "nearest_neighbours": [{"element": "Si", "count": 4, "mean_charge": 2.86, "in_the_perfect_crystal": 2.89}]}, "+1": {"guest": -2.14, "nearest_neighbours": [{"element": "Si", "count": 4, "mean_charge": 2.85, "in_the_perfect_crystal": 2.89}]}}}, "second_code": {"method": "Our DFT code repeated the stable states in r²SCAN as single points on VASP's structures and spins, with its own PAW files and its own energies of the elements. It then searched each for a lower electronic state, with the spin free and the atoms held. The structures, the band edges, any change in a larger supercell and any hydrogen-like estimate are taken from the first calculation, so those aren't checked.", "levels_above_valence_band": {"(+2/+1)": {"VASP_eV": 1.26, "dft_eV": 1.28, "difference_as_percent_of_the_gap": 0.9}}, "search_by_charge": {"+5": "It found no state more than 0.05 eV lower.", "+2": "It found no state more than 0.05 eV lower.", "+1": "It found no state more than 0.05 eV lower."}}}, "HSE06": {"method": {"name": "HSE06 supercell at one k-point, with the atoms relaxed from where r²SCAN left them after a search in PBEsol, and from the structures that were supplied afterwards, and corrected for its size, with r²SCAN's changes of energy in a larger supercell of 144 atoms", "program": "Our DFT code, after the semilocal runs in VASP 6.6.1, with our own scripts for the search, the relaxations and the size correction", "known_error": "As it's run here, against 9 measured levels of interstitials (all in Si or Ge), this method was 0.13 eV off on average, or 12% of the gap (28% at worst), where guessing mid-gap is 26% off. Any that it didn't find in the gap (2) count as at its edge. That missed our pass mark, since it lacked over a fifth of the levels. It gave no value for 1 more. The tests of the method as it's run here weren't blind: the calculation, and our rules for which values count, were refined after results on those cases had been seen, though nothing was fitted to them."}, "values": {"host_band_gap_eV": 2.23, "stable_charges": null, "transition_levels": [{"charges": "+5/+2", "above_valence_band_eV": null, "below_conduction_band_eV": null}, {"charges": "+2/+1", "above_valence_band_eV": 1.19, "below_conduction_band_eV": 1.03}, {"charges": "+1/0", "above_valence_band_eV": null, "below_conduction_band_eV": null}], "capture_of_a_carrier": {"charge_before": 1, "captures": "hole", "zero_phonon_line_eV": 1.19, "relaxation_energy_eV": 0.4, "mean_phonon_energy_meV": 128, "huang_rhys_factor": 3.2, "classical_barrier_to_nonradiative_capture_eV": 0.39, "emission_peak_if_radiative_eV": 0.79, "emission_width_at_300_K_eV": 0.54}}}, "DD-RSH-CAM": {"method": {"name": "DD-RSH-CAM supercell at one k-point, with the atoms relaxed from where r²SCAN left them after a search in PBEsol, and from the structures that were supplied afterwards, and corrected for its size, with r²SCAN's changes of energy in a larger supercell of 144 atoms", "program": "Our DFT code, after the semilocal runs in VASP 6.6.1, with our own scripts for the search, the relaxations and the size correction", "known_error": "As it's run here, against 9 measured levels of interstitials (all in Si or Ge), this method was 0.23 eV off on average, or 20% of the gap (54% at worst), and mostly too high, where guessing mid-gap is 26% off. Any that it didn't find in the gap (2) count as at its edge. That missed our pass mark, since it lacked over a fifth of the levels. It gave no value for 1 more. The tests of the method as it's run here weren't blind: the calculation, and our rules for which values count, were refined after results on those cases had been seen, though nothing was fitted to them."}, "values": {"host_band_gap_eV": 2.44, "stable_charges": null, "transition_levels": [{"charges": "+5/+2", "above_valence_band_eV": null, "below_conduction_band_eV": null}, {"charges": "+2/+1", "above_valence_band_eV": 1.36, "below_conduction_band_eV": 1.09}, {"charges": "+1/0", "above_valence_band_eV": 2.38, "below_conduction_band_eV": 0.06}], "capture_of_a_carrier": {"charge_before": 1, "captures": "hole", "zero_phonon_line_eV": 1.36, "relaxation_energy_eV": 0.4, "mean_phonon_energy_meV": 127, "huang_rhys_factor": 3.2, "classical_barrier_to_nonradiative_capture_eV": 0.56, "emission_peak_if_radiative_eV": 0.95, "emission_width_at_300_K_eV": 0.54}}}}, "agreement": "This defect has no settled list of stable charges in r²SCAN, HSE06 or DD-RSH-CAM, so the functionals aren't compared on those, or on whether it has donor or acceptor levels. The one level that can be compared is (+2/+1): r²SCAN, HSE06 and DD-RSH-CAM put it 57%, 53% and 56% of the way up their gaps, and differ by 4% of the gap. Levels that aren't settled in r²SCAN, HSE06 and DD-RSH-CAM are left out of this comparison, and may differ more. These results aren't independent: they share the structures that were supplied, the hybrids otherwise start from r²SCAN's structures and spins, or from each other's, and try no other charge, and r²SCAN takes HSE06's band edges.", "explaining_quantities": {"about": "These are for the first supercell, and the charges that came out stable, except those whose energy is only an estimate. Each functional relaxes from the last one's structure, and stops once it's predicted to gain under 8 meV more (16 in r²SCAN, after its first step), so distances may be a few hundredths of an Å off its own minimum, or still the last one's. One k-point can split bonds that should be equal, by as much as 6% for a soft centre in a narrow gap, and so a splitting of that size doesn't show a real distortion. A guest's move off its site may be false too. Orbitals are Kohn–Sham ones at the supercell's one k-point, which misses the band edges, and count from that functional's own valence-band top with no correction for the cell's charge, so they aren't transition levels. The nearest atoms needn't all be bonded.", "host_band_edges_on_r²SCAN's_structure_with_the_mean_potentials_aligned": {"r²SCAN": {"valence_band_top_eV": 0.0, "conduction_band_bottom_eV": 1.72}, "HSE06": {"valence_band_top_eV": -0.49, "conduction_band_bottom_eV": 1.74}}, "host_static_permittivity_in_r²SCAN_principal_values": [9.9, 9.9, 9.9], "r²SCAN": {"moments_and_shares": "within VASP's atomic spheres", "by_charge": {"+5": {"is_settled": false, "nearest_atoms_Å": {"C": [1.75, 1.76, 1.9, 1.9]}, "largest_move_of_a_host_atom_Å": 2.22, "the_cell's_moment_μB": 0, "highest_filled_orbital": {"eV": -0.35, "percent_on_the_guest": 0}, "lowest_empty_orbital": {"eV": 1.91, "percent_on_the_guest": 8}}, "+2": {"is_settled": false, "nearest_atoms_Å": {"Si": [2.15, 2.15, 2.15, 2.18]}, "largest_move_of_a_host_atom_Å": 2.96, "the_cell's_moment_μB": 1, "moment_on_the_guest_μB": 0.0, "highest_filled_orbital": {"eV": 0.79, "percent_on_the_guest": 1}, "lowest_empty_orbital": {"eV": 1.54, "percent_on_the_guest": 0}}, "+1": {"is_settled": false, "nearest_atoms_Å": {"Si": [2.16, 2.16, 2.16, 2.18]}, "largest_move_of_a_host_atom_Å": 3.0, "the_cell's_moment_μB": 2, "moment_on_the_guest_μB": 0.0, "highest_filled_orbital": {"eV": 1.13, "percent_on_the_guest": 0}, "lowest_empty_orbital": {"eV": 2.14, "percent_on_the_guest": 1}}}}, "HSE06": {"moments_and_shares": "Hirshfeld's and Voronoi's, in our DFT code", "by_charge": {"+5": {"is_settled": false, "nearest_atoms_Å": {"C": [1.75, 1.76, 1.9, 1.9]}, "largest_move_of_a_host_atom_Å": 2.23, "the_cell's_moment_μB": 0, "highest_filled_orbital": {"eV": -0.36, "percent_on_the_guest": 0}, "lowest_empty_orbital": {"eV": 2.47, "percent_on_the_guest": 5}}, "+2": {"is_settled": false, "nearest_atoms_Å": {"Si": [2.15, 2.16, 2.16, 2.18]}, "largest_move_of_a_host_atom_Å": 2.95, "the_cell's_moment_μB": 1, "moment_on_the_guest_μB": 0.03, "highest_filled_orbital": {"eV": 0.79, "percent_on_the_guest": 2}, "lowest_empty_orbital": {"eV": 2.25, "percent_on_the_guest": 0}}, "+1": {"is_settled": false, "nearest_atoms_Å": {"Si": [2.16, 2.16, 2.16, 2.18]}, "largest_move_of_a_host_atom_Å": 3.0, "the_cell's_moment_μB": 2, "moment_on_the_guest_μB": 0.03, "highest_filled_orbital": {"eV": 1.12, "percent_on_the_guest": 0}, "lowest_empty_orbital": {"eV": 2.66, "percent_on_the_guest": 2}}}}, "DD-RSH-CAM": {"moments_and_shares": "Hirshfeld's and Voronoi's, in our DFT code", "by_charge": {"+5": {"is_settled": false, "nearest_atoms_Å": {"C": [1.75, 1.76, 1.9, 1.9]}, "largest_move_of_a_host_atom_Å": 2.23, "the_cell's_moment_μB": 0, "highest_filled_orbital": {"eV": -0.37, "percent_on_the_guest": 0}, "lowest_empty_orbital": {"eV": 2.71, "percent_on_the_guest": 5}}, "+2": {"is_settled": false, "nearest_atoms_Å": {"Si": [2.15, 2.16, 2.16, 2.18]}, "largest_move_of_a_host_atom_Å": 2.95, "the_cell's_moment_μB": 1, "moment_on_the_guest_μB": 0.03, "highest_filled_orbital": {"eV": 0.78, "percent_on_the_guest": 2}, "lowest_empty_orbital": {"eV": 2.58, "percent_on_the_guest": 0}}, "+1": {"is_settled": false, "nearest_atoms_Å": {"Si": [2.16, 2.16, 2.16, 2.18]}, "largest_move_of_a_host_atom_Å": 3.0, "the_cell's_moment_μB": 2, "moment_on_the_guest_μB": 0.03, "highest_filled_orbital": {"eV": 1.1, "percent_on_the_guest": 0}, "lowest_empty_orbital": {"eV": 2.9, "percent_on_the_guest": 2}}, "0": {"is_settled": false, "nearest_atoms_Å": {"Si": [2.15, 2.16, 2.16, 2.17]}, "largest_move_of_a_host_atom_Å": 2.71, "the_cell's_moment_μB": 1, "moment_on_the_guest_μB": 0.0, "highest_filled_orbital": {"eV": 1.46, "percent_on_the_guest": 8}, "lowest_empty_orbital": {"eV": 3.11, "percent_on_the_guest": 2}}}}}, "structure": {"host": {"relaxed_in": "r²SCAN", "relaxed_by": "our DFT code", "cell": {"a": 4.357}, "sites": [["Si", "4a", 0, 0, 0], ["C", "4c", 0.25, 0.25, 0.25]], "starting_structure": "a measured one from the Crystallography Open Database"}, "defect_in_r²SCAN": {"supercell_vectors_Å": [[0.0, -4.357, 8.713], [8.713, 0.0, 4.357], [-4.357, 8.713, 0.0]], "the_16_nearest_atoms_from_the_guest_by_charge_Å": {"+5, not settled": [["C", 1.06, 1.06, 0.92], ["C", -1.07, -1.06, 0.91], ["C", -1.02, 1.01, -1.24], ["C", 1.02, -1.02, -1.24], ["Si", 0.0, -0.01, -2.4], ["Si", 0.03, -2.18, 2.01], ["Si", 2.19, -0.02, 2.03], ["Si", -0.03, 2.19, 2.03], ["Si", -2.2, 0.02, 2.03], ["Si", 2.18, 2.19, -0.17], ["Si", -2.19, -2.19, -0.18], ["Si", 2.21, -2.21, -0.14], ["Si", -2.22, 2.21, -0.13], ["Si", -2.39, -0.02, -2.34], ["Si", 0.02, 2.38, -2.34], ["Si", 2.39, 0.03, -2.35]], "+2, not settled": [["Si", 1.52, 1.08, -1.08], ["Si", -1.24, 1.19, 1.3], ["Si", -1.25, -1.29, -1.19], ["Si", 1.23, -1.27, 1.27], ["C", -0.62, 1.99, -1.99], ["C", -0.02, -2.26, -2.16], ["C", 0.01, 2.16, 2.26], ["C", -2.3, 2.16, 0.14], ["C", -2.2, -0.05, 2.27], ["C", -2.21, -2.26, 0.05], ["C", -2.31, -0.12, -2.16], ["C", 2.29, -0.13, -2.19], ["C", 2.21, -2.28, 0.05], ["C", 2.23, -0.05, 2.26], ["C", 2.31, 2.17, 0.12], ["C", 0.67, 2.2, -2.22]], "+1, not settled": [["Si", -1.26, -1.28, -1.19], ["Si", -1.24, 1.19, 1.3], ["Si", 1.5, 1.1, -1.11], ["Si", 1.23, -1.27, 1.28], ["C", -0.68, 2.01, -2.01], ["C", -0.02, -2.25, -2.16], ["C", 0.01, 2.15, 2.27], ["C", 2.3, -0.14, -2.17], ["C", 2.31, 2.16, 0.12], ["C", -2.31, 2.16, 0.16], ["C", -2.22, -2.26, 0.06], ["C", -2.21, -0.06, 2.28], ["C", 2.21, -2.28, 0.06], ["C", 2.23, -0.06, 2.26], ["C", -2.33, -0.15, -2.16], ["C", 0.67, 2.2, -2.21]]}}}, "notes": {"on all the methods": ["Charges from +5 to −3 were calculated, in a supercell of 72 atoms whose images lie 9.7 Å apart. There, at one mean-value k-point, away from Γ, VASP relaxed 148 defect structures with PBEsol, and then, with r²SCAN, the best at each charge that the defect held. A relaxation stops, often at its first step in the second functional, once it is predicted to gain under 4 meV more in the first or 8 meV in the second (16 after its first step), and that gain is counted. One that runs out of steps may have up to 50 meV left. The size correction (after Kumagai and Oba) uses a static permittivity of 9.9. Of the structures in PBEsol, 84 began from random places, at charges of +5, +4, +3, +2, +1, 0 and −1. Where PBEsol left other forms near the best there, the lowest few were relaxed in r²SCAN too. Last, 13 in PBEsol began from the best structure of a nearby charge. That stage found no clearly lower state that is counted. After all that, three more structures were supplied, since other runs of ours suggested a lower state or a further stable charge. At +2, +1 and 0 there were three that we had reached by relaxations, at this charge or others, from a structure that a separate search of ours by DFT had found for the same defect in another supercell. Each was relaxed in r²SCAN in the first supercell and, if it was sound there, in the larger one, which decides. That lowered r²SCAN's own state by 0.83 eV at +2, 0.91 eV at +1 and 0.38 eV at 0. Each form that we had reached so was also tried in PBEsol at any nearby charge where it seemed promising, and only the best were supplied.", "But for what was supplied, only its likeliest places and some random ones were calculated, so a lower one may have been missed.", "A guest that takes a host atom's site, and leaves that atom between the others, can count as this defect too, but the search often misses such forms. The values aren't compared with those of the two as separate defects, which may cost less.", "At a charge of +5 it has in effect taken one Si's site in the first supercell, so the atom without a site is the host's.", "Only the nearest neighbours are listed, so longer bonds may be left out.", "Every value leaves out spin–orbit coupling, which in r²SCAN hardly changes the host's gap.", "The host was relaxed with its symmetry kept. On a coarser k-mesh that both codes took, VASP's gap with the supercell's PAW files differs from our DFT code's in HSE06 by +0.004 eV (+0.2%), and in DD-RSH-CAM by +0.025 eV (+1.0%).", "DD-RSH-CAM's share of exact exchange comes from the electronic permittivity in r²SCAN, and wasn't made self-consistent. Fitted to the screening in the random-phase approximation on r²SCAN's bands, its inverse range is 1.45 Å⁻¹.", "The search can still miss a lower structure. In 91 settled defects of a random sample, twelve further random starting structures at each charge that they held lowered the least energy at some Fermi level by over 0.1 eV in 11, in r²SCAN's first supercell. The median of those falls was 0.4 eV (17% of the gap), and the largest 1.9 eV. Counting unstable charges too, 27 of 424 states fell by over 0.1 eV. This record's values include no such further random structures.", "To scale any error here, 0.1 eV is 4.5% of this crystal's gap in HSE06. The tests and other runs of ours that the methods' notes cite mostly used earlier builds of the programs."], "on r²SCAN": ["Aligned by the mean electrostatic potential, HSE06's valence-band top lies 0.49 eV below r²SCAN's, and its conduction-band bottom 0.01 eV above r²SCAN's, whose gap is 1.72 eV with the supercell's settings. Unless it is said below, a deep level stays put while those edges move, so its depth changes by that edge's shift.", "With r²SCAN, VASP also relaxed the states that are stable or nearly so in a larger supercell, of 144 atoms whose images lie 12.7 Å apart, and corrected them likewise. That changed their energies by +0.09 eV at +5, +0.19 eV at +3, −0.12 eV at +2, −0.12 eV at +1, +0.08 eV at 0 and +0.09 eV at −1. One more state was run in that cell, but at a charge of +4, a carrier that was held in the first cell didn't stay localised there by our test, which can be too strict, so its energy is less sure. The results include those changes, while the structures and the relaxation that follows a capture are the first cell's. Any other charge takes the change of the nearest one that was repeated. Counting from the valence-band top, the first cell alone gave (+5/+2) at 0.55 eV; (+2/+1) at 1.27 eV; (+1/0) at 2.18 eV. Not all of that is settled. A still larger cell might move the formation energy by up to as much again, either way.", "The level (+1/0) isn't given: a further electron may well be held like the one before it, but this method can't show how deeply. It isn't known whether the defect can turn negative.", "At a charge of +1, with two unpaired electrons and 69% of the atoms' spin on two C, it has 4 Si at 2.16 Å, and one C atom has moved 3.0 Å away from it, and two C have formed a bond of 1.37 Å. At a charge of +2, with one unpaired electron and 60% of the atoms' spin on one C, it has 4 Si at 2.15 to 2.18 Å, and one C atom has moved 3.0 Å away from it, and two C have formed a bond of 1.32 Å. At a charge of +5, it has 4 C at 1.75 to 1.90 Å, and one Si atom has moved 2.2 Å away from it.", "At a charge of +3 it or the atoms near it can rearrange, but the best such structure that was found misses being stable by 0.29 eV where it comes nearest: it has 3 C at 1.78 to 1.89 Å, and one Si atom has moved 2.0 Å away from it.", "At a charge of +1 the defect can capture a hole from the valence-band top, which frees 1.26 eV. The atoms then move, by 0.6 amu^½ Å in mass-weighted distance, and give 0.37 eV to phonons, so the emission peaks at 0.90 eV. Of that relaxation, 0.08 eV is the correction for the cell's size, mostly for the ions' polarisation beyond it. The motion and its forces are only those within the cell. By the forces that set off that motion, the phonons' mean energy is 123 meV, and so the Huang–Rhys factor is 3.0. That makes the band 0.50 eV wide at half its height in the cold, and 0.50 eV at 300 K. The two states' parabolas cross 0.55 eV up, which is the classical barrier to capture without light. Any error in HSE06's gap passes into these energies. Stiff modes rule the phonons' mean energy, so the Huang–Rhys factor is a lower bound. In our tests of an earlier version of this method in GaN, emission peaks were 0.15 to 0.9 eV too low, or 4 to 26% of its gap.", "At a charge of +5 the correction for the cell's size is 5.9 eV. It takes the charge as a point, and hasn't been tested here at so high a charge, so what rests on that state is less sure than usual.", "These further numbers aren't settled. By r²SCAN's own states, at +5, +4, +3, +2, +1, 0, −1, −2 and −3, (+1/0) lies 0.16 eV inside the conduction band.", "The closed shell at a charge of +3 came out unstable beside a stable open one, from whose structure it may not have been started. So a lower form or spin of it may have been missed, and its energy and levels aren't settled. That charge may be the lowest in mid-gap, so the energy there isn't settled.", "These numbers aren't settled, and are only for information. The charges that came out stable are +5, +2, +1 and 0. With the Fermi level at the valence-band top, the formation energy came out at 4.82 eV at a charge of +3 and 8.47 eV or less at 0. A bound isn't a run's energy, but that of the next charge with a weakly bound carrier added. Counted from the valence-band top, the runs put the level (+5/+2) at 0.48 eV. In mid-gap the formation energy came out at 7.25 eV.", "With the Fermi level at the valence-band top, the formation energy is 11.47 eV at a charge of −1, 15.17 eV at −2 and 18.80 eV at −3. By these runs those charges are never stable, and in a larger cell the defect may not keep them.", "The size correction reaches 5.9 eV in the first supercell, so the energy at a charge of +5, +4 and +3 is less sure.", "The chemical potentials rest on energies at 0 K in r²SCAN, by our DFT code, of the elements, the host and any competing phases, each relaxed within its symmetry and searched for lower magnetic states in small cells. Those phases were picked from lists of known and predicted crystals by earlier calculations and learned potentials' estimates, so one may have been missed. Unmeasured cells that seem to be only the host with a little of the guest weren't counted.", "At a charge of +2 and +1 it has in effect taken one C's site in the first supercell, so the atom without a site is the host's."], "on HSE06": ["Our DFT code then relaxed the perfect cell and 13 of the defect's structures in HSE06, on the same lattice. The perfect cell's atoms hardly moved. The valence-band top is the perfect cell's highest level, moved by HSE06's step from its k-point to the true top, and the gap of 2.2 eV is HSE06's by our DFT code.", "The study in r²SCAN has these doubts. The closed shell at a charge of +3 came out unstable beside a stable open one, from whose structure it may not have been started. So a lower form or spin of it may have been missed, and its energy and levels aren't settled. That charge may be the lowest in mid-gap, so the energy there isn't settled. The hybrid started only from what was supplied, and from that study's structures, so a level beside a charge of +3 isn't settled here either.", "At each structure's end our DFT code searched for a lower electronic state, with the net spin free. The atoms were held in that search, so it can miss a state that is lower only once they have moved. For the states that count it found none more than 0.03 eV lower.", "Last, this hybrid relaxed the defect straight from each supplied structure. At +2, +1 and 0 that gave the state that counts, whose gain on relaxing is from there.", "With r²SCAN, VASP also relaxed the states that are stable or nearly so in a larger supercell, of 144 atoms whose images lie 12.7 Å apart, and corrected them likewise. That changed their energies by +0.09 eV at +5, +0.19 eV at +3, −0.12 eV at +2, −0.12 eV at +1, +0.08 eV at 0 and +0.09 eV at −1. One more state was run in that cell, but at a charge of +4, a carrier that was held in the first cell didn't stay localised there by our test, which can be too strict, so its energy is less sure. HSE06 wasn't run in that cell, and its energies at those charges are given the same changes. Any other charge takes the change of the nearest one that was repeated.", "As the Fermi level rises through the gap, the defect's charge seems to go from +5 to +2, then +1, then 0. (+5/+2) isn't settled, and came out 0.50 eV above the valence-band top and 1.73 eV below the conduction-band bottom. It takes more than one electron at once (negative U), and there the charge +4 lies 0.34 eV higher and +3 lies 0.15 eV higher. (+2/+1) lies 1.19 eV above the valence-band top and 1.03 eV below the conduction-band bottom. (+1/0) isn't settled: at a charge of 0, a further electron may well be held like the one before it, but this method can't show by how much. It isn't known whether the defect can turn negative.", "Counting from the valence-band top, the study from r²SCAN's energies, in the same gap, has (+5/+2) at 0.48 eV; (+2/+1) at 1.26 eV; (+1/0) not settled. Not all of that study's levels are settled.", "At a charge of +1, with two unpaired electrons and 54% of the atoms' spin on two C, it has 4 Si at 2.16 Å, and one C atom has moved 3.0 Å away from it, and two C have formed a bond of 1.37 Å. At a charge of +2, with one unpaired electron and 43% of the atoms' spin on one C, it has 4 Si at 2.15 to 2.18 Å, and one C atom has moved 2.9 Å away from it, and two C have formed a bond of 1.32 Å. At a charge of +5, it has 4 C at 1.75 to 1.90 Å, and one Si atom has moved 2.2 Å away from it.", "At a charge of +3 it can rearrange, but the best such structure that was found misses being stable by 0.15 eV where it comes nearest: it has 3 C at 1.78 to 1.88 Å, and one Si atom has moved 2.0 Å away from it.", "The defect's own relaxation in HSE06 gained 0.00 eV at +5, 0.01 eV at +4, 0.01 eV at +3, 0.02 eV at +2, 0.01 eV at +1, 0.00 eV at 0, 0.01 eV at −1, 0.02 eV at −2 and 0.01 eV at −3.", "At a charge of +1 the defect can capture a hole from the valence-band top, which frees 1.19 eV. The atoms then move, by 0.7 amu^½ Å in mass-weighted distance, and give 0.40 eV to phonons, so the emission peaks at 0.79 eV. Of that relaxation, 0.09 eV is the correction for the cell's size, mostly for the ions' polarisation beyond it. The motion and its forces are only those within the cell. By the forces that set off that motion, the phonons' mean energy is 128 meV, and so the Huang–Rhys factor is 3.2. That makes the band 0.53 eV wide at half its height in the cold, and 0.54 eV at 300 K. The two states' parabolas cross 0.39 eV up, which is the classical barrier to capture without light. Any error in HSE06's gap passes into these energies. Stiff modes rule the phonons' mean energy, so the Huang–Rhys factor is a lower bound. This hybrid's light, as it's calculated here, wasn't checked against measurement.", "At a charge of +5 the correction for the cell's size is 4.2 eV. It takes the charge as a point, and hasn't been tested here at so high a charge, so what rests on that state is less sure than usual.", "These further numbers aren't settled. By HSE06's own states, at +5, +4, +3, +2, +1, 0, −1, −2 and −3, (+1/0) lies 0.01 eV inside the conduction band.", "The search can miss holes that are trapped on separate anions, and the hybrid was given a further start for them only where its notes say so, on one choice of atoms. So a state with several holes may lie lower than any here, by some tenths of an eV or more, which would move or add levels on the valence band's side.", "At a charge of +2 and +1 it has in effect taken one C's site in the first supercell, so the atom without a site is the host's."], "on DD-RSH-CAM": ["Our DFT code then relaxed the perfect cell and 13 of the defect's structures in DD-RSH-CAM, on the same lattice. The perfect cell's atoms hardly moved. The valence-band top is the perfect cell's highest level, moved by DD-RSH-CAM's step from its k-point to the true top, and the gap of 2.4 eV is DD-RSH-CAM's by our DFT code. DD-RSH-CAM's share of exact exchange falls from 100% at short range to 15% at long range, which is the inverse of the crystal's electronic permittivity, and is half way between at 0.3 Å.", "The study in r²SCAN has these doubts. The closed shell at a charge of +3 came out unstable beside a stable open one, from whose structure it may not have been started. So a lower form or spin of it may have been missed, and its energy and levels aren't settled. That charge may be the lowest in mid-gap, so the energy there isn't settled. The hybrid started only from what was supplied, and from that study's structures, so a level beside a charge of +3 isn't settled here either.", "At each structure's end our DFT code searched for a lower electronic state, with the net spin free. The atoms were held in that search, so it can miss a state that is lower only once they have moved. For the states that count it found none more than 0.03 eV lower.", "Last, this hybrid relaxed the defect straight from each supplied structure. At +2, +1 and 0 that gave the state that counts, whose gain on relaxing is from there.", "With r²SCAN, VASP also relaxed the states that are stable or nearly so in a larger supercell, of 144 atoms whose images lie 12.7 Å apart, and corrected them likewise. That changed their energies by +0.09 eV at +5, +0.19 eV at +3, −0.12 eV at +2, −0.12 eV at +1, +0.08 eV at 0 and +0.09 eV at −1. One more state was run in that cell, but at a charge of +4, a carrier that was held in the first cell didn't stay localised there by our test, which can be too strict, so its energy is less sure. DD-RSH-CAM wasn't run in that cell, and its energies at those charges are given the same changes. Any other charge takes the change of the nearest one that was repeated.", "As the Fermi level rises through the gap, the defect's charge seems to go from +5 to +2, then +1, then 0. (+5/+2) isn't settled, and came out 0.63 eV above the valence-band top and 1.82 eV below the conduction-band bottom. It takes more than one electron at once (negative U), and there the charge +4 lies 0.29 eV higher and +3 lies 0.17 eV higher. (+2/+1) lies 1.36 eV above the valence-band top and 1.09 eV below the conduction-band bottom. (+1/0) lies 2.38 eV above the valence-band top and 0.06 eV below the conduction-band bottom. No negative state was found to be stable in the gap (though the crossing (0/−1) lies only 0.28 eV inside the conduction band).", "Counting from the valence-band top, the study from r²SCAN's energies, in HSE06's gap of 2.2 eV, has (+5/+2) at 0.48 eV; (+2/+1) at 1.26 eV; (+1/0) not settled. That puts (+5/+2) 1.74 eV and (+2/+1) 0.96 eV below HSE06's conduction-band bottom. Not all of that study's levels are settled.", "At a charge of 0, with one unpaired electron and 45% of the atoms' spin on one C, it has 4 Si at 2.16 Å, and one C atom has moved 2.7 Å away from it, and two C have formed a bond of 1.39 Å. At a charge of +1, with two unpaired electrons and 54% of the atoms' spin on two C, it has 4 Si at 2.17 Å, and one C atom has moved 3.0 Å away from it, and two C have formed a bond of 1.37 Å. At a charge of +2, with one unpaired electron and 44% of the atoms' spin on one C, it has 4 Si at 2.15 to 2.18 Å, and one C atom has moved 2.9 Å away from it, and two C have formed a bond of 1.32 Å. At a charge of +5, it has 4 C at 1.75 to 1.90 Å, and one Si atom has moved 2.2 Å away from it.", "At a charge of +3 it can rearrange, but the best such structure that was found misses being stable by 0.17 eV where it comes nearest: it has 3 C at 1.78 to 1.88 Å, and one Si atom has moved 2.0 Å away from it.", "In DD-RSH-CAM some of the charge is in a band at a charge of −2, so that state is left out.", "The defect's own relaxation in DD-RSH-CAM gained 0.00 eV at +5, 0.01 eV at +4, 0.01 eV at +3, 0.02 eV at +2, 0.01 eV at +1, 0.00 eV at 0, 0.01 eV at −1 and 0.01 eV at −3.", "At a charge of +1 the defect can capture a hole from the valence-band top, which frees 1.36 eV. The atoms then move, by 0.7 amu^½ Å in mass-weighted distance, and give 0.40 eV to phonons, so the emission peaks at 0.95 eV. Of that relaxation, 0.09 eV is the correction for the cell's size, mostly for the ions' polarisation beyond it. The motion and its forces are only those within the cell. By the forces that set off that motion, the phonons' mean energy is 127 meV, and so the Huang–Rhys factor is 3.2. That makes the band 0.53 eV wide at half its height in the cold, and 0.54 eV at 300 K. The two states' parabolas cross 0.56 eV up, which is the classical barrier to capture without light. Any error in DD-RSH-CAM's gap passes into these energies. Stiff modes rule the phonons' mean energy, so the Huang–Rhys factor is a lower bound. This hybrid's light, as it's calculated here, wasn't checked against measurement.", "At a charge of +5 the correction for the cell's size is 4.2 eV. It takes the charge as a point, and hasn't been tested here at so high a charge, so what rests on that state is less sure than usual.", "The search can miss holes that are trapped on separate anions, and the hybrid was given a further start for them only where its notes say so, on one choice of atoms. So a state with several holes may lie lower than any here, by some tenths of an eV or more, which would move or add levels on the valence band's side.", "At a charge of +2, +1 and 0 it has in effect taken one C's site in the first supercell, so the atom without a site is the host's."]}, "run_times": ["HSE06 single point, with a search for lower states, in our DFT code (72 atoms): 85 s on 8 vCPUs (AMD EPYC).", "HSE06 relaxation, with a search for lower states, in our DFT code (72 atoms): 34 s on 8 vCPUs (AMD EPYC).", "HSE06 band edges of the host in our DFT code (2 atoms): 5 s on 16 vCPUs (AMD EPYC).", "HSE06 relaxation, with a search for lower states, in our DFT code, 10 runs (73 atoms): 10 to 19 s each on one H200.", "DD-RSH-CAM single point, with a search for lower states, in our DFT code (72 atoms): 107 s on 8 vCPUs (AMD EPYC).", "DD-RSH-CAM relaxation, with a search for lower states, in our DFT code (72 atoms): 48 s on 8 vCPUs (AMD EPYC).", "DD-RSH-CAM band edges of the host in our DFT code (2 atoms): 7 s on 16 vCPUs (AMD EPYC).", "DD-RSH-CAM relaxation, with a search for lower states, in our DFT code, 10 runs (73 atoms): 15 to 30 s each on one H200.", "HSE06 relaxation, with a search for lower states, in our DFT code, 3 runs (73 atoms): 14 to 16 s each on one H100.", "HSE06 single point, with a search for lower states, in our DFT code (73 atoms): 15 s on one H100.", "DD-RSH-CAM relaxation, with a search for lower states, in our DFT code, 3 runs (73 atoms): 18 to 21 s each on one H100.", "DD-RSH-CAM single point, with a search for lower states, in our DFT code (73 atoms): 18 s on one H100.", "HSE06 single point of a reference in our DFT code (4 atoms): 16 s on 8 vCPUs (AMD EPYC).", "r²SCAN single point, with a search for lower states, in our DFT code, 4 runs (72 to 73 atoms): 36 to 80 s each on 8 vCPUs (AMD EPYC, AMD EPYC 9755, Intel Xeon).", "r²SCAN single point of a reference in our DFT code (4 atoms): 3 s on 8 vCPUs (AMD EPYC)."]}